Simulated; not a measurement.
{"formula": "SrAg2RuF8", "space_group": "P2/m", "property": "lattice thermal conductivity", "of": {"temperature_K": 600}, "method": {"name": "the phonons' Boltzmann equation with three-phonon, four-phonon and isotope scattering but none by spins, and wave-like tunnelling between branches, on forces from r²SCAN", "program": "The DFT code, phono3py 4.13 and FourPhonon 1.3, with our own scripts for the force constants", "known_error": "In our tests near 300 K, some in PBEsol, crystals that were too anharmonic for this method or had imaginary modes came out at 0.3 to 4 times the measured value."}, "notes": ["The crystal is taken as perfectly ordered, and any mixing of its elements on one kind of site, as in a solid solution, would usually lower the conductivity, and greatly if their masses differ widely.", "The forces are those of the antiferromagnetic state that was calculated, at 0 K. Heat that the spins carry is left out, and so is their scattering of phonons. That scattering would lower the lattice's part, above all where the spins are disordered. In our test at 300 K, MnF₂, MnO and MnTe, and NiO and Fe₂O₃ with a U, came out at 0.7 to 1.4 times their measured conductivities, but Cr₂O₃ at 3.4 times.", "An element's sites are numbered in the order in which the structure lists them.", "Wavevectors q are in the reciprocal axes of the conventional cell.", "The remaining notes are on the crystal's structure and ground state.", "r²SCAN can choose the wrong magnetic order, or give one to a crystal that really has none."], "caution": "Some of these results are doubtful; see the notes after them.", "structure": {"cell": {"a": 4.287, "b": 7.45, "c": 5.586, "beta": 95.43}, "sites": [["Ag", "2i", 0, 0.2512, 0], ["Sr", "1g", 0.5, 0, 0.5], ["Ru", "1h", 0.5, 0.5, 0.5], ["F", "2m", -0.003, 0, 0.2575], ["F", "2n", 0.1254, 0.5, 0.2922], ["F", "4o", 0.3946, 0.2997, 0.7064]], "relaxed_in": "r²SCAN", "starting_structure": "a calculated one from the Alexandria database"}, "values": {"conductivity_W_per_m_K": null}, "ground_state": {"method": "r²SCAN", "program": "dft", "energy_above_hull_meV_per_atom": 45, "magnetic_order": "antiferromagnetic"}, "notes_on_the_results": {"notes": ["The conductivity isn't settled, since at 600 K the calculated widths of its phonons are on average 20.9% of their frequencies, counting none as over 100%, and we trust this perturbation theory only up to 8%. Without four-phonon scattering, whose calculated rates are unsure once they are so high, the mean width would be 12.6%. The fitted force constants give no imaginary phonon.", "The solution itself came to 0.66 W/(m K), as a mean over directions. That and the figures below may be far off, and count as no values. In our tests, crystals that were too anharmonic mostly came out at 0.4 to 0.9 times their measured conductivities, but CuI at 4 times. The force constants were fitted to the forces in 58 randomly displaced supercells, with Born charges found by perturbation theory with PBEsol+U, on the crystal as relaxed in that, with a U of 3.5 eV on Ru.", "By direction, the solution came to 0.66 W/(m K) along a, 0.68 along b and 0.64 along c, and its principal values are 0.61, 0.68 and 0.68. The lowest lies 34° from the normal to a and b.", "The heat capacity is 2.70 MJ/(m³ K). In displacements as large as classical thermal motion's, the cubic forces are 29% of the harmonic ones. The strongest bonds set that figure, which says little of a loosely held atom. Over all the modes, most of which carry little heat, the phonons' widths are on average 20.9% of their frequencies, and would be 12.6% without four-phonon scattering. Four-phonon collisions make 39% of the scattering of those that carry the heat.", "Half of the heat is carried by phonons below 52 cm⁻¹, and nine tenths below 311, in a spectrum that reaches 619 and whose widest gap runs from 352 to 453. Half is carried by free paths of over 0.75 nm, in modes that hold 2.8% of the heat capacity. Half is carried by phonons that are faster than 1.6 km/s, and half by those that live longer than 0.50 ps. These medians follow whichever modes still carry the heat, so more scattering can raise them.", "By frequency, in steps of 100 cm⁻¹ from zero, the shares of the heat are 71, 10, 8, 2, 1 and 6%, with 1% above 600. By branch, counted from the lowest at each wavevector, the first 6 carry 17, 21, 14, 6, 3 and 4%, and the other 30 together 36%.", "These are the 8 modes with the largest shares of the heat on this mesh of 693 wavevectors, each with its number of equivalent wavevectors, its frequency, speed and lifetime, and their joint share: branch 2 at q = (0, 1/7, 0), ×2, 13 cm⁻¹, 2.0 km/s, 14 ps, 2.6%; branch 3 at q = (1/11, 1/7, 0), ×4, 36 cm⁻¹, 3.4 km/s, 2.7 ps, 2.6%; branch 2 at q = (1/11, 0, 0), ×2, 14 cm⁻¹, 2.0 km/s, 12 ps, 2.3%; branch 3 at q = (1/11, 0, 0), ×2, 25 cm⁻¹, 3.4 km/s, 3.2 ps, 1.9%; branch 3 at q = (0, 1/7, 0), ×2, 28 cm⁻¹, 4.2 km/s, 2.2 ps, 1.7%; branch 2 at q = (0, 1/7, 1/9), ×4, 19 cm⁻¹, 2.0 km/s, 4.2 ps, 1.3%; branch 1 at q = (0, 1/7, 0), ×2, 10 cm⁻¹, 1.6 km/s, 10 ps, 1.2%; branch 2 at q = (1/11, 1/7, 0), ×4, 19 cm⁻¹, 1.9 km/s, 3.7 ps, 1.1%. The modes nearest Γ also stand for the longer waves that the mesh misses, so their shares, and those of the lowest frequencies, depend on the mesh. The four-phonon rates are sampled at random, so the lifetime and share of a mode that is scattered mostly that way can be far off.", "It would be 36% higher without four-phonon scattering, the same with one isotope of each element, and the same by relaxation times, which treat every collision as resisting the flow. Tunnelling between modes gives 60% of it, or 0.39 W/(m K), which is left out of the shares of the heat above. Our own correction for the longest sound waves, which phono3py's mesh samples poorly, gives 4% of the conductivity. In grains of 100 nm, whose walls scatter every phonon, it is 0.64 W/(m K), or 97% as much. That includes 0.39 W/(m K) of tunnelling, which was calculated again with the walls' scattering added to the modes' widths. Of the heat in those grains, tunnelling aside, half is carried below 55 cm⁻¹ and nine tenths below 317, and the lowest three branches carry 49%. With tunnelling, the conductivity within such a grain is 0.65 W/(m K) along a, 0.66 along b and 0.63 along c. Tunnelling isn't calculated again for the mean values without four-phonon scattering and with one isotope of each element, but is held at 0.39 W/(m K).", "By the fitted force constants, the lowest optical mode at Γ is 46 cm⁻¹, moving the atoms mostly along a, with 99% of its kinetic energy on Ag; and the lowest mode of the waves that double the cell, at q = (1/2, 0, 1/2), is 15 cm⁻¹, with 59% of its kinetic energy on Ag and 41% on F (22% on F3 and 16% on F2). Under 40 cm⁻¹ the fit can be off by tens of cm⁻¹, and can hide a weak instability. A mode can be low because its atoms are heavy, so these shares needn't show which atom is held most loosely.", "At 600 K its phonons are strongly damped. Heat then also shifts their frequencies, which is left out, and can change the value by a third or more.", "A separate calculation of its harmonic spectrum, by frozen waves, found no imaginary mode at its own wavevectors.", "The remaining notes are on the crystal's structure and ground state.", "Without a U, the gap in r²SCAN of a compound with moments on an open d shell can be several times too narrow.", "The ground state leaves out spin–orbit coupling, which is strong on Ru, and can change or remove the moments, and with them the order and any gap."]}, "run_times": {"this_property": ["Drawing of randomly displaced supercells: 2 s on 4 vCPUs (AMD EPYC).", "r²SCAN single point, 62 runs (spin-polarised): from 36 s (72 atoms, 6 k-points) to 4.6 min (120 atoms, 2×2×2 k-mesh) on 16 vCPUs, summing to 1.8 h.", "PBEsol+U single point, 4 runs (24 atoms, spin-polarised): from 10 s (16 k-points, light settings) to 20 s (24 k-points) on 4 vCPUs (AMD EPYC), summing to 59 s.", "PBEsol+U single point, 2 runs (24 atoms, spin-polarised): 22 s (128 k-points) and 27 s (120 k-points) on 16 vCPUs.", "PBEsol+U search for the lowest filling of the orbitals, 2 runs (24 atoms, 9 k-points, spin-polarised, light settings): 10 to 72 s each on 4 vCPUs (AMD EPYC).", "PBEsol+U relaxation (24 atoms, 60 k-points, spin-polarised, 7 steps): 30 s on 16 vCPUs (AMD EPYC).", "PBEsol+U single point with band energies, 2 runs (24 atoms, 120 k-points, spin-polarised): 23 s (bands at 23 k-points) and 44 s (bands at 121 k-points) on 16 vCPUs (AMD EPYC).", "PBEsol+U DFPT permittivity and Born charges with their ground state (24 atoms, 80 k-points, further k-points of its own for the field's response, spin-polarised): 2.1 min on 16 vCPUs (AMD EPYC).", "phono3py and FourPhonon, phonon Boltzmann transport with three-phonon scattering and randomly sampled four-phonon processes, after a fit of force constants to given forces (12 atoms, 693 three-phonon q-points): 5.3 min on 16 vCPUs (AMD EPYC).", "Together these used 32 vCPU-hours."]}}